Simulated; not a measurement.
{"formula": "GeAs2O4", "space_group": "P2_1/c", "property": "point defect", "of": {"defect": "Cr on Ge's site"}, "method": {"name": "r²SCAN supercell at one k-point, searched from several starting structures in PBEsol, corrected for its size, and set against HSE06's band edges", "program": "VASP 6.6.1, with our DFT code for the band edges and the permittivity, and pydefect 0.10.1 for the correction", "known_error": "Twenty-nine levels of Ti to Cu, nearly all in tetrahedral semiconductors, were 0.2 eV from measured ones on average, but both in gaps of over 3.5 eV were 0.8 too high; formation energies were 0.5 eV off for Schottky and Frenkel pairs, nearly all in halides, and a like calculation of neutral oxygen vacancies was 0.8 eV off."}, "notes": ["Charges from +5 to −4 were calculated, in a supercell of 84 atoms whose images lie 10.5 Å apart. There, at one mean-value k-point, away from Γ, VASP relaxed 69 defect structures with PBEsol, and then, with r²SCAN, the best at each charge that the defect held. A relaxation stops, often at its first step in the second functional, once it is predicted to gain under 4 meV more in the first or 8 meV in the second, and that gain is counted. One that runs out of steps may have up to 50 meV left. The size correction (after Kumagai and Oba) uses a static permittivity of 7.8 to 16.6 by axis.", "Only the nearest neighbours are listed, so longer bonds may be left out.", "The remaining notes are on the crystal's structure and ground state.", "The gap in r²SCAN is typically 20 to 30% too narrow, by our tests."], "caution": "Some of these results are doubtful; see the notes after them.", "values": {"stable_charges": null, "transition_levels": null, "formation_energy_with_fermi_level_at_valence_band_top_eV": null, "formation_energy_with_fermi_level_in_mid_gap_eV": null}, "structure": {"cell": {"a": 6.948, "b": 11.802, "c": 5.835, "beta": 110.27}, "sites": [["Ge", "4e", 0.0034, 0.1766, 0.4376], ["As", "4e", 0.2713, 0.5867, 0.7144], ["As", "4e", 0.3775, 0.1403, -0.0005], ["O", "4e", 0.1661, 0.703, 0.5212], ["O", "4e", 0.1737, 0.2269, 0.8097], ["O", "4e", 0.2173, 0.0172, 0.972], ["O", "4e", 0.4613, 0.1056, 0.7471]], "relaxed_in": "r²SCAN", "starting_structure": "a guess, made by putting other elements into another crystal's structure, and relaxing or resizing it with learned potentials"}, "ground_state": {"method": "r²SCAN", "program": "our DFT code", "energy_above_hull_meV_per_atom": 147, "magnetic_order": "none"}, "notes_on_the_results": {"notes": ["The band edges are HSE06's, by our DFT code, 4.0 eV apart. Aligned by the mean electrostatic potential, HSE06's valence-band top lies 0.36 eV below r²SCAN's, and its conduction-band bottom 0.37 eV above r²SCAN's, whose gap is 3.25 eV with the supercell's settings. Unless it is said below, a deep level stays put while those edges move, so its depth changes by that edge's shift.", "The defect's levels aren't settled, since at a charge of −4 the whole cell rearranged. Started from the same rearrangement, the perfect supercell gains nothing that matters in PBEsol, so the rearrangement is the defect's own, and reaches too far for this cell.", "The study goes on without counting those runs of the defect, so none of the numbers below is settled. As the Fermi level rises through the gap, the defect's charge goes from +2 to +1, then 0, then −2, then −3. (+2/+1) lies 0.27 eV above the valence-band top and 3.71 eV below the conduction-band bottom. (+1/0) lies 1.24 eV above the valence-band top and 2.74 eV below the conduction-band bottom. (0/−2) lies 2.70 eV above the valence-band top and 1.28 eV below the conduction-band bottom. It takes more than one electron at once, but there the charge −1 lies 0.08 eV higher, so near that a negative U isn't shown. (−2/−3) lies 3.15 eV above the valence-band top and 0.83 eV below the conduction-band bottom.", "At a charge of +2, with four unpaired electrons and 76% of the atoms' spin on one Cr, it has 4 O at 1.83 to 2.01 Å, where Ge had 3 O at 1.91 to 2.17 Å, and lies 0.5 Å off the site. At a charge of +1, with three unpaired electrons and 97% of the atoms' spin on one Cr, it has 4 O at 1.83 to 2.02 Å, where Ge had 3 O at 1.91 to 2.17 Å, and lies 0.4 Å off the site. At a charge of 0, with four unpaired electrons and 98% of the atoms' spin on one Cr, it has 4 O at 2.01 to 2.04 Å, where Ge had 3 O at 1.91 to 2.17 Å, and lies 0.4 Å off the site. At a charge of −2, with four unpaired electrons and 94% of the atoms' spin on one Cr, it has 3 O at 1.96 to 2.17 Å, where Ge had 3 O at 1.91 to 2.17 Å, and lies 1.1 Å off the site, and one O atom has moved 1.3 Å off its site. At a charge of −3, with three unpaired electrons and 83% of the atoms' spin on one Cr, it has 4 O at 1.96 to 2.39 Å, where Ge had 4 O at 1.91 to 2.54 Å, and lies 1.0 Å off the site, and 3 O atoms have moved 1.0 to 1.3 Å off their sites.", "Formation energy, not settled: 0.90 eV with the Fermi level in mid-gap (−0.62 eV at the valence-band top and −2.50 eV at the conduction-band bottom), under the conditions of growth that favour the defect most, with chemical potentials, counted from the elements at 0 K, of −2.93 eV for Cr and −1.24 eV for Ge, in equilibrium with elemental As, solid As₂O₃ from the Materials Project, solid GeO₂ from the Materials Project and solid Cr₂O₃ from the Materials Project. Where the energy is below zero, the defect would form until it had moved the Fermi level. These energies put the crystal 147 meV per atom above its competing phases of other formulas, so it is taken as level with them, which narrows the chemical potentials' range or fixes them.", "At a charge of −2 the defect can capture a hole from the valence-band top, which frees 2.62 eV. Its luminescence isn't settled, since its levels aren't, so these numbers are only for information. The atoms then move, by 5.3 amu^½ Å in mass-weighted distance, and give 1.05 eV to phonons, so the emission peaks at 1.57 eV. Of that relaxation, 0.24 eV is the correction for the cell's size, mostly for the ions' polarisation beyond it. The motion and its forces are only those within the cell. By the forces that set off that motion, the phonons' mean energy is 48 meV, and so the Huang–Rhys factor is 22. That makes the band 0.53 eV wide at half its height in the cold, and 0.62 eV at 300 K. The two states' parabolas cross 0.59 eV up, which is the classical barrier to capture without light. Any error in HSE06's gap passes into these energies. This capture is at the level (−1/−2), 2.62 eV above the valence-band top and 1.36 eV below the conduction-band bottom. That isn't among the levels above, since the state at a charge of −1 misses being stable by 0.08 eV where it comes nearest. In that state, with three unpaired electrons and 90% of the atoms' spin on one Cr, it has 4 O at 1.93 to 2.06 Å, where Ge had 3 O at 1.91 to 2.17 Å, and lies 0.8 Å off the site, and one O atom has moved 1.2 Å off its site.", "At a charge of +5, +2, 0, −2, −3 and −4 at least one starting structure didn't settle, or rearranged the whole cell, and is left out. Where Cr has a partly filled d or f shell, its levels are less sure, since r²SCAN misplaces such a shell. The spin isn't settled, since with five unpaired electrons the charge of −3 lies only about 0.09 eV higher than with three. That near the valence-band top, and at so high a charge, (+2/+1) may not lie in the gap at all, given the error of the correction for the cell's size.", "These further numbers aren't settled. Another state at a charge of −4 isn't counted, since the whole cell rearranged. If it is counted, then by r²SCAN's own states, at +5, +4, +3, +2, +1, 0, −1, −2, −3 and −4, the uncounted state at a charge of −4 misses being stable by 0.41 eV."]}, "run_times": {"this_property": ["Our DFT code, r²SCAN single point (28 atoms, 24 k-points): 35 s on 4 vCPUs (Intel Xeon).", "Our DFT code, HSE06 single point with band energies (28 atoms, 12 k-points, bands at 4 k-points): 1.8 min on 16 vCPUs (AMD EPYC).", "Our DFT code, r²SCAN single point with band energies (28 atoms, 48 k-points, bands at 4 k-points): 14 s on 16 vCPUs (Intel Xeon).", "Our DFT code, r²SCAN DFPT Γ-point phonons, permittivity and Born charges with their ground state (28 atoms, 24 k-points, further k-points of its own for the field's response): 50 s on 16 vCPUs (AMD EPYC).", "pydefect, finite-size charge corrections, 71 runs: 2 to 4 s each on 4 vCPUs, summing to 3.0 min.", "Its runs, timed or not, include those on the perfect crystal, and any on an element, but not those behind its hull of competing phases."]}}